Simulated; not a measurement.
{"formula": "Sr3(AsO4)2", "space_group": "R-3m", "property": "refractive index and optical absorption", "method": {"name": "r²SCAN by independent particles, moved to HSE06's gap, without excitons, local fields, phonons or spin–orbit coupling", "program": "dft", "known_error": "In our tests on 54 crystals with direct gaps over 1.2 eV, it missed the refractive index measured below the gap by 3% on average, while Abbe numbers were about a quarter too high, and absorption near the edge was often only half the measured."}, "notes": ["The onsets share the error of HSE06's gap. In our tests on 19 crystals other than halides to which it gave over 6 eV, HSE06 missed the measured gap, mostly an edge of absorption, by 0.65 eV on average, and was usually too narrow.", "The remaining notes are on the crystal's structure and ground state.", "The gap in r²SCAN is typically 20 to 30% too narrow, by our tests."], "caution": "The crystal's structure or ground state is in some doubt; see the notes after the results.", "values": {"refractive_index_at_long_wavelengths": 1.76, "electronic_permittivity": 3.1, "refractive_index_at_589_nm": 1.78, "refractive_index_at_589_nm_by_polarisation": {"across c": 1.78, "along c": 1.79}, "birefringence_at_long_wavelengths": 0.01, "birefringence_at_589_nm": 0.01, "abbe_number": 58, "onset_of_direct_absorption_at_1_per_μm_eV": 6.5, "onset_above_band_gap_eV": 0.35, "onset_of_direct_absorption_at_10_per_μm_eV": 7.01, "direct_absorption_at_589_nm_per_μm": 0, "efficiency_of_an_ideal_solar_cell_0.5_μm_thick_by_direct_absorption_percent": 0.0}, "structure": {"cell": {"a": 5.588, "c": 20.064}, "sites": [["Sr", "3a", 0, 0, 0], ["Sr", "6c", 0, 0, 0.2033], ["As", "6c", 0, 0, 0.4062], ["O", "6c", 0, 0, 0.3226], ["O", "18h", 0.1649, 0.8351, 0.5656]], "relaxed_in": "r²SCAN", "starting_structure": "a calculated one from the Materials Project"}, "ground_state": {"method": "r²SCAN", "program": "dft", "energy_above_hull_meV_per_atom": 0, "magnetic_order": "none"}, "notes_on_the_results": {"notes": ["Every transition is moved up by 1.11 eV, which makes the least direct gap 6.21 eV, as in HSE06. The band gap in HSE06 is 6.15 eV, and without phonons nothing is absorbed between the two.", "The transition across r²SCAN's least direct gap, at Γ, is forbidden or nearly so: its Kane energy 2|p|²/m is under 0.01 eV. The first transition at that point whose mean Kane energy is 1 eV or more lies 0.28 eV higher.", "Some polarisation reaches 1 per μm at 6.48 eV, and at 6.57 eV all of them do, a spread of 0.09 eV. By axis, it is first reached at 6.48 eV across c and 6.57 eV along c.", "Up to 13 eV, the mean ε₂, smoothed, has peaks of 3.8 at 9.7 eV, 3.8 at 11.8 eV and 3.8 at 12.8 eV.", "The remaining notes are on the crystal's structure and ground state.", "Learned potentials relaxed some other structures of this formula and put them higher, and DFT didn't calculate them, so one may still be lower."]}, "run_times": {"this_property": ["HSE06 single point with band energies (13 atoms, 36 k-points, bands at 2 k-points): 15 s on 16 vCPUs (AMD EPYC).", "r²SCAN single point with independent-particle optics, 2 runs (13 atoms, 108 k-points): 10 s (1 k-point for the optics, 40 empty bands) and 5.0 min (55 empty bands) on 4 vCPUs (AMD EPYC).", "Together these used 24 vCPU-minutes."]}}